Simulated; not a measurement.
{"material": "amorphous Zr₅₁Bi₃₀Ti₁₉ oxide", "nominal_atomic_percent": {"Bi": 10.53, "O": 64.91, "Ti": 6.67, "Zr": 17.89}, "how_its_cells_were_made": "The learned potential PET-MAD-S 1.6 cooled 6 melts of about 101 atoms (starting temperature 3600 to 4300 K) at 79 to 94 K/ps, with its pressure corrected to DFT's, to 45% of their starting temperature, and then to 300 K in a few ps. VASP, in r²SCAN+rVV10 without spin, then relaxed each glass's atoms and volume at 0 K. Springs kept the hot anions from pairing. So fast a quench leaves more disorder than a real glass has, and the composition may really crystallise or unmix.", "cell": "Number 1 of 6. One cell's values scatter about the glass's.", "atoms_in_the_cell": {"Bi": 10, "O": 65, "Ti": 7, "Zr": 18}, "structure": {"method": "A learned potential's quench, last relaxed in r²SCAN+rVV10 by our DFT code.", "cubic_cell_side_angstrom": 11.084, "positions_angstrom": {"Bi": [[2.68, 10.74, 1.3], [5.15, 1.37, 10.73], [8.8, 1.49, 10.57], [8.66, 4.05, 8.49], [8.89, 7.42, 4.63], [2.95, 10.89, 7.73], [7.28, 3.88, 5.07], [1.08, 7.74, 2.18], [6.44, 1.19, 7.55], [9.71, 10.06, 7.7]], "O": [[7.89, 8.45, 10.5], [3.53, 2.79, 4.31], [6.05, 2.47, 9.21], [8.04, 6.64, 1.22], [2.0, 4.91, 5.22], [5.18, 10.17, 5.46], [7.57, 9.29, 4.82], [8.16, 5.4, 3.94], [4.96, 4.94, 3.02], [10.63, 3.31, 4.45], [5.65, 9.67, 0.11], [7.07, 1.23, 0.72], [10.75, 7.76, 9.14], [1.74, 6.84, 7.47], [10.68, 6.1, 5.35], [3.04, 5.34, 1.26], [10.56, 4.84, 8.1], [2.88, 11.06, 4.88], [3.19, 6.5, 9.7], [10.33, 3.11, 1.48], [2.39, 1.73, 2.04], [2.24, 8.55, 0.62], [2.28, 1.16, 9.25], [2.04, 9.56, 3.02], [4.33, 3.26, 0.35], [1.56, 3.83, 10.46], [4.32, 5.21, 6.47], [4.69, 7.7, 5.85], [2.4, 9.43, 9.05], [7.21, 7.15, 6.08], [7.26, 4.22, 0.48], [2.15, 8.58, 5.42], [4.4, 10.62, 2.82], [8.02, 9.63, 2.28], [5.09, 10.98, 8.63], [7.23, 4.82, 7.09], [0.4, 1.04, 4.48], [5.32, 8.05, 2.84], [8.15, 6.06, 9.46], [8.84, 3.03, 6.31], [1.47, 3.92, 2.72], [10.31, 8.5, 1.22], [3.14, 7.03, 3.61], [9.18, 0.26, 5.92], [5.5, 6.67, 0.67], [1.41, 2.59, 6.7], [5.55, 5.29, 9.34], [10.23, 9.71, 3.87], [9.81, 5.1, 0.12], [7.4, 9.8, 7.39], [7.71, 0.25, 9.27], [9.9, 8.3, 6.52], [7.9, 3.13, 2.94], [5.29, 2.06, 2.62], [0.41, 0.11, 1.76], [0.53, 10.82, 6.78], [0.64, 6.61, 0.18], [4.61, 1.88, 6.4], [10.46, 1.94, 8.28], [5.77, 8.08, 8.19], [6.88, 0.79, 4.24], [9.59, 10.77, 0.01], [10.6, 5.58, 2.66], [9.07, 0.77, 2.76], [3.06, 3.75, 8.35]], "Ti": [[0.38, 4.82, 4.19], [4.38, 6.38, 2.24], [7.12, 1.59, 2.57], [6.33, 8.88, 6.21], [9.81, 10.24, 1.71], [6.78, 5.7, 10.75], [8.56, 10.71, 4.26]], "Zr": [[3.25, 3.43, 6.23], [10.91, 6.66, 7.34], [6.69, 8.48, 1.34], [3.6, 3.45, 2.32], [10.57, 1.9, 6.15], [8.72, 4.73, 1.93], [2.9, 6.7, 5.75], [3.91, 9.08, 4.13], [9.58, 7.11, 10.8], [0.4, 1.95, 2.69], [4.6, 0.97, 4.36], [0.99, 10.21, 4.86], [1.23, 2.71, 8.77], [5.82, 6.22, 7.42], [0.61, 4.7, 0.9], [6.56, 9.5, 9.4], [1.77, 7.79, 9.82], [3.64, 4.66, 10.06]]}}, "density": {"method": "The volume that VASP's r²SCAN+rVV10 gave after the learned potential's quench.", "known_error": "It was 4% from the measured density (root mean square) in 45 oxide glasses and dense films.", "g_per_cm3": 6.23}, "thermal_conductivity": {"method": "Calculated by the harmonic theory of Allen and Feldman, in r²SCAN+rVV10 without spin, by our plane-wave PAW DFT code. That relaxed the cell's atoms again at its volume, to 0.003 eV/Å, and found its force constants by perturbation theory, at 500 eV and Γ. They were interpolated to 4×4×4 wavevectors, with the long-ranged forces of the Born charges. A mode's diffusivity sums its couplings to the others by the heat flux, and we gave that sum's delta function a Gaussian's standard deviation of 1.1 meV, which is four spacings of the lower half of the modes. The modes have Bose–Einstein statistics, and the structure is frozen at every temperature. Anharmonicity, the long free paths of sound waves, any electrons' heat and a film's interfaces are left out.", "known_error": "It usually reads low, and it failed its check on films. For about 55 bulk oxide glasses at room temperature, it gave a median 0.8 of the measured value, and 0.65 to 1.1 for eight in ten. About a quarter of those were measured as diffusivities, which we multiplied by our own heat capacities. For 19 oxide and nitride films the median was 0.8 too, but that range was 0.5 to 1.6, and it predicted the changes between one laboratory's films no better than assuming none. In–Zn and In–Ga–Zn oxides read 0.45 to 0.75, and no oxide of Hf or Zr could be checked. Other temperatures are nearly unchecked, and the cold values can be much lower still, as Si₃N₄'s was at 100 K.", "at_300_k_w_per_m_k": 0.81, "along_x_y_and_z_at_300_k_w_per_m_k": [0.772, 0.882, 0.775], "by_temperature_w_per_m_k": {"100 K": 0.385, "150 K": 0.548, "200 K": 0.666, "250 K": 0.75, "300 K": 0.81, "400 K": 0.883, "500 K": 0.923, "600 K": 0.947}}, "dielectric_response": {"method": "Perturbation theory in r²SCAN+rVV10 by our DFT code, on a shifted 2×2×2 mesh, with the ions' part from the harmonic modes at Γ. One soft mode can dominate that part in a cell.", "known_error": "These weren't themselves checked against measurements. In 356 oxide cells both constants were a median 2% above those of a method in VASP, whose static constant erred by about 25% against measured oxides. That one was 1.6 to 1.8 times too high for five of nine films with much La or Zr, and only 0.4 to 0.6 of the four highest measured constants, those of Nb₂O₅, SrTa₂O₆, LaLuO₃ and a bismuth borate.", "electronic_dielectric_constant": 5.02, "static_dielectric_constant": 24.9, "mean_born_charges_e": {"Bi": 4.2, "O": -2.64, "Ti": 4.9, "Zr": 5.28}}, "run_times": ["r²SCAN+rVV10 relaxation, perturbation theory with a field and Allen–Feldman sums in our DFT code (100 atoms): 645 s on 16 vCPUs (AMD EPYC)."]}